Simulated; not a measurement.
{"material": "amorphous Sc₂₈Al₂₅Hf₂₅Sr₂₂ oxynitride with 25% N", "family": "amorphous high-κ oxides", "design": {"base": "Hf", "second": "Sr", "second_percent": 22, "third": "Al", "third_percent": 25, "fourth": "Sc", "fourth_percent": 28, "nitrogen": 25}, "nominal_atomic_percent": {"Al": 10.65, "Hf": 10.65, "N": 14.35, "O": 43.04, "Sc": 11.93, "Sr": 9.37}, "method": "One cell of this glass, which learned potentials quenched from the melt and DFT then relaxed. One cell's values scatter about the glass's. Springs kept the hot anions from pairing. So fast a quench leaves more disorder than a real glass has, and the composition may really crystallise or unmix. VASP then calculated the cells in r²SCAN+rVV10 at one k-point, without spin. A cell counts as relaxed if no force is over 0.15 eV/Å. A learned potential proposes how the ions follow a strain or a field, and directions in which it slides are pinned. That can leave one cell's modulus a fifth too high. The moduli are Voigt's averages, an upper bound. Neighbours are counted within 1.32 times the cation's usual distance to its three nearest anions, and their means are over the cations. The mean bond length averages each kind of bond's median. The formation energy is from the elements' crystals and molecules, whose runs had their own cutoff and k-meshes, with no correction. The electrons' responses are plain r²SCAN's. The spectrum is of independent electrons on a finer mesh, with the empty bands raised by HSE06's shift. Tauc's line is fitted where α is 30,000 to 200,000 per cm, and no gap is given where it ends well below the cells' lowest transitions. The index is at 633 nm, from ε∞ in a finite field, with that spectrum's dispersion.", "check_against_measurements": {"summary": "Against measurements on dense films and bulk glasses of oxides and oxynitrides, this method's mean error, and its root-mean-square error in a change, were: density 1% low and 5% (45 cases); Young's modulus 18% low and 21% (29 cases); index 1% high and 3% (34 cases); dielectric constant κ 3% low and 37% (76 cases); Tauc gap 13% low and 23% (31 cases, and 1 with no value). Over amorphous materials of all sorts, they were 1% high and 2% for 50 bond lengths, and 1% high and 13% for 53 coordination numbers. No formation energy or thermal conductivity was compared.", "properties": {"density": {"bar": "met", "least_change_taken_as_resolved": "12%"}, "Young's modulus": {"bar": "missed, with an error in a change of 21% (23% among films), against a bar of 11% and 64% for predicting no change", "least_change_taken_as_resolved": "26%"}, "refractive index": {"bar": "missed, with an error in a change of 4.1% among films, against a bar of 3.5% and 19% for predicting no change", "least_change_taken_as_resolved": "7%"}, "dielectric constant κ": {"bar": "missed, with an error in a change of 37% (45% among films), against a bar of 15% and 90% for predicting no change", "least_change_taken_as_resolved": "57%"}, "Tauc gap": {"bar": "missed, with an error in a change of 23%, against a bar of 9% and 39% for predicting no change", "least_change_taken_as_resolved": "26%"}, "mean bond length": {"bar": "missed, with an error in a change of 2.7% among films, against a bar of 2% and 22% for predicting no change", "least_change_taken_as_resolved": "4%"}, "mean coordination number": {"bar": "missed, with an error in a change of 13% (15% among films), against a bar of 10% and 69% for predicting no change", "least_change_taken_as_resolved": "17%"}}}, "atoms_in_the_cell": {"Al": 11, "Hf": 11, "N": 15, "O": 44, "Sc": 12, "Sr": 10}, "density_g_per_cm3": 5.386, "youngs_modulus_gpa": 123.34, "mean_coordination": 5.523, "mean_bond_length_angstrom": 2.182, "formation_energy_ev_per_atom": -2.988, "bulk_modulus_gpa": 104.773, "shear_modulus_gpa": 47.3, "failures": [], "structure_from_the_learned_potential": {"cubic_cell_side_angstrom": 11.247, "positions_angstrom": {"Al": [[4.258, 2.771, 7.977], [8.932, 10.767, 3.928], [6.024, 6.645, 9.296], [10.986, 8.613, 9.044], [6.341, 3.998, 9.933], [9.712, 5.398, 5.198], [10.236, 4.415, 2.404], [8.631, 5.353, 0.19], [8.515, 2.623, 4.265], [3.304, 11.149, 3.859], [2.968, 8.132, 4.085]], "Hf": [[5.593, 0.422, 9.545], [3.375, 4.339, 10.132], [1.012, 4.07, 0.613], [7.003, 0.077, 6.434], [8.885, 0.224, 9.095], [5.554, 9.051, 4.212], [2.715, 10.296, 1.166], [0.14, 9.657, 3.65], [8.81, 6.136, 8.409], [4.002, 0.485, 6.565], [4.57, 1.906, 0.975]], "N": [[6.527, 1.395, 1.427], [8.635, 6.7, 10.296], [3.798, 9.518, 3.065], [5.052, 10.503, 7.904], [10.338, 4.797, 0.576], [5.079, 2.643, 9.72], [7.143, 10.705, 10.294], [0.832, 3.999, 2.682], [4.065, 0.059, 11.17], [8.039, 0.933, 4.873], [7.271, 7.783, 8.137], [10.213, 7.575, 7.761], [4.302, 7.863, 5.428], [5.148, 11.12, 4.912], [5.204, 2.15, 6.55]], "O": [[0.159, 2.322, 0.228], [6.829, 5.05, 8.553], [7.28, 10.403, 3.022], [7.31, 1.216, 8.178], [9.495, 9.059, 4.47], [4.609, 7.093, 8.279], [2.892, 2.921, 0.281], [5.209, 5.319, 10.419], [6.167, 7.821, 2.815], [0.082, 8.415, 2.03], [6.892, 9.299, 5.796], [2.415, 0.359, 5.333], [7.824, 3.771, 10.87], [6.816, 3.056, 3.874], [0.513, 8.069, 10.558], [10.67, 0.083, 4.55], [1.985, 6.68, 7.623], [8.771, 10.479, 7.222], [8.527, 9.17, 0.765], [7.62, 5.426, 1.641], [2.847, 1.622, 7.912], [1.418, 3.962, 9.72], [9.865, 10.818, 2.241], [10.494, 1.452, 8.679], [2.393, 6.852, 2.967], [3.031, 8.453, 0.521], [2.495, 5.644, 0.237], [1.649, 10.893, 2.89], [3.925, 1.253, 2.798], [9.66, 4.277, 8.541], [1.019, 10.686, 0.255], [9.354, 3.662, 5.388], [9.833, 9.752, 9.75], [8.511, 6.283, 6.085], [0.139, 5.816, 5.667], [9.936, 5.734, 3.495], [5.107, 3.781, 1.776], [9.227, 2.949, 2.677], [9.081, 1.212, 10.896], [2.874, 4.917, 5.233], [3.596, 4.4, 8.055], [1.366, 8.602, 4.855], [5.979, 7.827, 10.659], [0.976, 9.391, 7.982]], "Sc": [[3.616, 6.116, 6.742], [8.093, 0.07, 0.923], [0.657, 7.661, 6.618], [1.491, 7.283, 0.959], [1.372, 5.425, 4.02], [5.572, 8.548, 7.234], [9.899, 2.955, 10.239], [7.113, 3.457, 1.844], [7.844, 8.586, 10.14], [10.554, 9.552, 0.512], [8.611, 8.396, 6.553], [6.313, 0.884, 3.494]], "Sr": [[0.785, 4.316, 7.536], [0.142, 1.5, 2.523], [4.981, 6.232, 1.433], [0.317, 0.208, 6.74], [8.542, 7.556, 2.616], [5.74, 9.476, 1.018], [2.863, 8.477, 9.299], [4.352, 3.318, 4.247], [1.607, 1.237, 9.974], [7.546, 3.394, 6.991]]}}, "structure_relaxed_by_dft": {"cubic_cell_side_angstrom": 11.227, "positions_angstrom": {"Al": [[4.311, 2.764, 7.958], [8.9, 10.744, 3.948], [6.012, 6.621, 9.262], [10.978, 8.618, 9.03], [6.338, 3.995, 9.919], [9.694, 5.397, 5.188], [10.228, 4.398, 2.393], [8.635, 5.354, 0.186], [8.486, 2.619, 4.25], [3.285, 11.126, 3.867], [2.965, 8.096, 4.065]], "Hf": [[5.592, 0.423, 9.525], [3.378, 4.325, 10.094], [1.042, 4.07, 0.61], [6.939, 0.112, 6.446], [8.863, 0.231, 9.1], [5.538, 9.041, 4.206], [2.733, 10.29, 1.187], [0.128, 9.634, 3.641], [8.813, 6.133, 8.376], [3.955, 0.478, 6.561], [4.564, 1.909, 0.941]], "N": [[6.526, 1.408, 1.427], [8.655, 6.7, 10.269], [3.78, 9.493, 3.058], [5.066, 10.487, 7.878], [10.33, 4.772, 0.569], [5.073, 2.638, 9.73], [7.144, 10.686, 10.29], [0.841, 3.973, 2.685], [4.071, 0.051, 11.125], [8.0, 0.935, 4.872], [7.251, 7.765, 8.12], [10.193, 7.606, 7.739], [4.287, 7.825, 5.428], [5.094, 11.108, 4.89], [5.262, 2.084, 6.559]], "O": [[0.197, 2.323, 0.19], [6.829, 5.041, 8.534], [7.255, 10.379, 3.049], [7.288, 1.224, 8.21], [9.471, 9.041, 4.509], [4.595, 7.066, 8.261], [2.884, 2.91, 0.261], [5.209, 5.313, 10.393], [6.141, 7.798, 2.811], [0.069, 8.377, 2.034], [6.855, 9.303, 5.799], [2.37, 0.376, 5.322], [7.815, 3.771, 10.857], [6.787, 3.053, 3.859], [0.519, 8.059, 10.539], [10.627, 0.086, 4.538], [1.975, 6.657, 7.625], [8.73, 10.478, 7.228], [8.492, 9.144, 0.77], [7.631, 5.432, 1.642], [2.87, 1.656, 7.898], [1.425, 3.991, 9.684], [9.833, 10.767, 2.251], [10.466, 1.463, 8.66], [2.4, 6.821, 2.939], [3.031, 8.448, 0.534], [2.506, 5.643, 0.224], [1.633, 10.853, 2.907], [3.9, 1.223, 2.751], [9.646, 4.267, 8.508], [1.011, 10.672, 0.301], [9.349, 3.659, 5.358], [9.819, 9.742, 9.739], [8.493, 6.276, 6.081], [0.124, 5.812, 5.69], [9.965, 5.726, 3.487], [5.09, 3.78, 1.752], [9.198, 2.943, 2.662], [9.092, 1.215, 10.903], [2.815, 4.909, 5.235], [3.647, 4.385, 8.018], [1.359, 8.547, 4.824], [5.959, 7.804, 10.627], [0.994, 9.4, 7.982]], "Sc": [[3.603, 6.095, 6.728], [8.08, 0.081, 0.933], [0.667, 7.646, 6.609], [1.49, 7.272, 0.963], [1.321, 5.44, 4.009], [5.553, 8.524, 7.216], [9.896, 2.963, 10.228], [7.107, 3.471, 1.836], [7.823, 8.563, 10.107], [10.52, 9.517, 0.515], [8.594, 8.408, 6.533], [6.273, 0.895, 3.483]], "Sr": [[0.822, 4.256, 7.482], [0.129, 1.467, 2.465], [4.93, 6.24, 1.412], [0.251, 0.214, 6.726], [8.515, 7.541, 2.627], [5.751, 9.44, 1.012], [2.867, 8.444, 9.308], [4.319, 3.347, 4.208], [1.59, 1.185, 9.929], [7.61, 3.373, 7.015]]}}, "run_times": ["melt and quench on the learned potential PET-MAD-S 1.6 (with VASP's single points, to correct its pressure), 6 runs (99 to 103 atoms): 6,937 to 10,936 s each on 4 vCPUs (AMD EPYC).", "r²SCAN+rVV10 relaxation in VASP, 6 runs (99 to 103 atoms): 539 to 1,393 s each on 16 vCPUs (AMD EPYC, Intel Xeon).", "r²SCAN response to a field in VASP, 4 runs (99 to 103 atoms): 1,014 to 4,088 s each on 16 vCPUs (AMD EPYC, Intel Xeon).", "r²SCAN+rVV10 force constants in VASP, 4 runs (99 to 103 atoms): 570 to 2,225 s each on 16 vCPUs (AMD EPYC).", "r²SCAN+rVV10 elastic constants in VASP, 6 runs (99 to 103 atoms): 1,191 to 1,968 s each on 16 vCPUs (AMD EPYC, Intel Xeon).", "HSE06 levels in VASP, 4 runs (99 to 103 atoms): 224 to 359 s each on 16 vCPUs (AMD EPYC, Intel Xeon).", "r²SCAN optical spectrum in VASP, 4 runs (99 to 103 atoms): 589 to 909 s each on 16 vCPUs (AMD EPYC, Intel Xeon)."]}